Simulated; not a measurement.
{"formula": "BaPr2ZnS5", "space_group": "I4/mcm", "property": "electric field gradients and quadrupole couplings", "method": {"name": "r²SCAN", "program": "our DFT code", "known_error": "In our tests on 74 crystals, 83 quadrupole couplings of various elements lay typically 10% from the measured ones, and within 25% four times in five, though small ones can be far off."}, "notes": ["The gradients are for atoms at rest. Vzz is the tensor's principal value of largest size. A coupling is the size of eQVzz/h, for the isotope's tabulated quadrupole moment Q (Stone, IAEA, INDC(NDS)-0833, 2021). A site's number counts its element's sites in the structure's order.", "Any hyperfine field from the 4f moments of Pr is left out.", "The remaining notes are on the crystal's structure and ground state.", "Pr is calculated as trivalent, with its 4f electrons held in the core, so their moment and levels are left out. Its PAW file is pslibrary's, regenerated with an added f projector that was set by agreement with VASP.", "The gap in r²SCAN is typically 20 to 30% too narrow, by our tests."], "structure": {"cell": {"a": 7.947, "c": 13.659}, "sites": [["Ba", "4a", 0, 0, 0.25], ["Pr", "8h", 0.1621, 0.6621, 0], ["Zn", "4b", 0, 0.5, 0.25], ["S", "4c", 0, 0, 0], ["S", "16l", 0.1488, 0.6488, 0.3646]], "relaxed_in": "r²SCAN", "starting_structure": "a measured one from the Crystallography Open Database"}, "values": {"sites": {"Ba": {"Vzz_1e21_V_per_m2": -4.12, "asymmetry": 0.0, "isotope": "137Ba", "quadrupole_coupling_size_MHz": 23.5, "highest_NQR_line_MHz": 11.8}, "Pr": {"Vzz_1e21_V_per_m2": null}, "Zn": {"Vzz_1e21_V_per_m2": -2.91, "asymmetry": 0.0, "Vzz_axis": "along c", "isotope": "67Zn", "quadrupole_coupling_size_MHz": 8.59, "highest_NQR_line_MHz": 2.58}, "S1": {"Vzz_1e21_V_per_m2": -3.33, "asymmetry": 0.0, "isotope": "33S", "quadrupole_coupling_size_MHz": 5.59, "highest_NQR_line_MHz": 2.8}, "S2": {"Vzz_1e21_V_per_m2": 3.48, "asymmetry": 0.5, "isotope": "33S", "quadrupole_coupling_size_MHz": 5.85, "highest_NQR_line_MHz": 3.04}}}, "ground_state": {"method": "r²SCAN", "program": "our DFT code", "energy_above_hull_meV_per_atom": 5, "magnetic_order_without_4f_moments": "none"}, "notes_on_the_results": {"notes": ["In 10²¹ V/m², Vzz comes out as −3.62 (asymmetry 0.53) at Pr. That isn't given as a value, since the 4f electrons are frozen as a round shell, which leaves out their own gradient."]}, "run_times": {"this_property": ["Our DFT code, r²SCAN single point with electric field gradients (18 atoms, 5×5×5 k-mesh): 14 s on 4 vCPUs (AMD EPYC)."]}}